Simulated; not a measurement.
{"film": "amorphous InGaZnO₄ of low density (4.75 g/cm³)", "defect": "one added Cl", "series": "Added Cl atoms in amorphous InGaZnO₄ of low density (4.75 g/cm³), from site to site", "method": "Plane-wave PAW DFT in our DFT code, at the one k-point (¼, ¼, ¼) and at the film's own fixed lattice. r²SCAN found the structures, with the middle of a smooth cutoff at 330 eV in the searches and then at 540 eV. HSE06, DD-PBE0 and HISS are single points at those structures, at 510 eV. DD-PBE0 has 1/ε∞ = 0.337 of exact exchange, by the film's calculated ε∞, and HISS is a double range-separated hybrid. An even number of electrons was relaxed without spin, and then tested for a lower magnetic state in r²SCAN, but not in the hybrids. \"HSE06, relaxed\" is no single point, but has each structure converged again in HSE06. At each charge DFT relaxed starting structures about the site. Where a first round of those gave a form of the wanted sort, with an even number of electrons, a learned potential proposed more. The lowest form of that sort was taken, which needn't be the lowest in the cell. Where hops were searched, it then settled, step by step, into any lower minimum that it reaches with its charge kept, either over less than 0.2 eV or, if that minimum is no hop away, by a way no higher than its lowest hop. The film wasn't annealed about it. Only the ion Cl⁻ was searched, between the film's atoms or in the place of an O that it pushes out. The first starts lay within about 3.5 Å of the chosen O, and were followed wherever they relaxed to. A formation energy has the Fermi level at the same method's conduction edge, counts Cl from ½Cl₂ at rest, and has Kumagai and Oba's correction for a charge's images. The edges are from a 2×2×2 mesh through Γ. Electrons that spread over more than a quarter of the atoms are the band's, and give no value. Atoms' charges and spins, lengths and harmonic wavenumbers are r²SCAN's, the last with all but the defect's own atoms held. A free energy adds the ideal gases, those atoms' modes and an O₂'s spin states, less the chosen O's three modes for each O of the film that those atoms include or replace, and no other change in the film's vibrations or edges. To see whether the glass itself had relaxed, each of r²SCAN's forms was undone and relaxed, which can miss a gain. A form one hop away wasn't, and may include one. It's the end of a hop that was recorded, and others may end lower. In, Ga and Zn count as bonded to O, F or N within 2.65, 2.35 and 2.5 Å, and to Cl within 0.35 more. Two anions are bonded within 2.1 Å, or 2.3 with Cl. A metal's count of O leaves out an added O₂. Its bond to O is broken or made if it passes that length by 0.15 Å on both sides. Coordinates are in Å from the middle of the defect's anions, or from the O that has most of a lone hole, as are a form's distances to the chosen site and to other forms. The film's change leaves out any atom that is added or taken out, with its bonds.", "film's_making": "The film is modelled by 8 cubic, periodic and stoichiometric cells of 168 atoms, with no surface and no hydrogen of their own. A learned potential cooled each from a melt, at 10 K/ps from 1,900 to 700 K, in a swollen box that it then released, which left it less dense, with wider voids. r²SCAN relaxed the cells to zero pressure, though a cube keeps a shear stress of about 1 GPa, and aged them: it put a vacancy (neutral, and +2) or a proton at each O, or a hydride beside each metal atom, relaxed, undid that and relaxed again, and kept any form that was over 0.04 eV lower with no O–O or metal–metal bond. A wider search can still find lower ones. A sputtered or ALD film isn't made so, and its structure may differ.", "known_errors": "At 30 sites of ten such defects in three compositions, r²SCAN's search was repeated with up to twice the starts and other random shakes. Of their 55 forms, 51 kept their energy within 0.05 eV. The other four differed by 0.3 to 0.5 eV (20 to 35% of r²SCAN's mean gap), two each way, so a search can miss a lower form. In cells four times as large, relaxed again in r²SCAN at the lower cutoff and with no new search, 55 formation energies moved by 0.13 eV, and 39 levels by 0.12 (root mean squares; both about 9% of that gap). Those of charged added O, of two holes and of two trapped electrons moved by up to 0.5. At the same structures, 16 r²SCAN levels differed in VASP by 0.04 eV, and 47 formation energies by 0.08 (root mean squares; 3 and 6% of that gap).", "lab_check": "No energy or level of this defect in an amorphous film was compared with a measurement, so those and their trends with composition are unchecked. In crystals, the enthalpies of making ZnCl₂, GaCl₃ and InCl₃ from their metals' oxides and Cl₂, with O₂ given off, were compared with measured ones, at 298 K and with r²SCAN's harmonic modes. HSE06's were 0.06 eV off for each Cl (a root mean square; 25% of these small enthalpies), within our bar of 0.2 eV, r²SCAN's 28%, DD-PBE0's 24% and HISS's 9%. HSE06's changes between metals were off by 12% of the measured changes, within our bar of 50%. None has dispersion, which would lower these open crystals, so errors may cancel there. HSE06's gap of amorphous InGaZnO₄ is 21% under measured ones, and DD-PBE0's and HISS's are 8 to 9% over.", "cell": {"atoms": "In24 Ga24 Zn24 O96", "side_Å": 13.74, "film's_density_g/cm³": 4.75}, "site": "cell 7, site 148, an O that was chosen at random, apart from its cell's others", "cell's_gap_eV": {"r²SCAN": 1.6, "HSE06": 2.69, "DD-PBE0": 4.22, "HISS": 3.55, "HSE06, relaxed": 2.76}, "calculated_static_permittivity_in_the_correction": 8.0, "charges": [{"charge": "−1", "starting_structures": "45", "it_is": "a chloride ion", "its_anions": [{"atom": "Cl", "its_metals_(and_how_many_O_each_has)": "In at 2.47 Å (4 O), Zn at 2.80 Å (4 O)", "Bader_charge_e": -0.66}], "from_the_chosen_site_Å": 6.14, "film's_change": {"furthest_move": "In by 0.87 Å", "move_over_0.5_Å": "1 In and 1 O", "bonds_broken": "1 In–O and 1 Ga–O"}, "atoms_within_3.5_Å_xyz": "Cl 0.00 0.00 0.00; In 1.10 2.20 0.22; Zn 1.66 -2.19 0.55; O 2.31 -1.13 2.11", "its_own_atoms'_wavenumbers_cm⁻¹": [229, 109, 77], "formation_energy_eV": {"r²SCAN": -1.96, "HSE06": -1.97, "DD-PBE0": -2.59, "HISS": -2.35, "HSE06, relaxed": -2.0}, "of_which_the_images'_correction_in_r²SCAN_eV": 0.19, "to_add_for_a_free_energy_eV": {"against": "1 bar of Cl₂", "100 °C": 0.3}}], "note_on_the_runs": "A run of rough relaxations has up to four, with the time of all and the steps of the longest.", "run_times": ["rough r²SCAN relaxations of a search, in our DFT code, 13 runs (168 to 169 atoms): 92 to 4,115 s each on 4 vCPUs (AMD EPYC, Intel Xeon).", "relaxations with a learned potential, and not DFT (169 atoms): 6 s on one shared H100.", "r²SCAN relaxation and single point, in our DFT code (169 atoms): 560 s on 8 vCPUs (Intel Xeon).", "single points in HSE06, DD-PBE0, HISS, with the search for lower states, in our DFT code (169 atoms): 55 s on one H100.", "HSE06 relaxation and single point, in our DFT code (169 atoms): 27 s on one H100.", "r²SCAN force constants by finite differences, in our DFT code, 2 runs (168 to 169 atoms): 261 to 387 s each on 8 vCPUs (AMD EPYC, Intel Xeon).", "the molecule Cl₂ in each method, with its modes, in our DFT code (2 atoms): 190 s on 8 vCPUs (Intel Xeon).", "rough r²SCAN relaxations of a search, in our DFT code (168 atoms): 10 s on one H200.", "r²SCAN relaxation and single point, in our DFT code (168 atoms): 15 s on one H100.", "single points in HSE06, DD-PBE0, HISS, with the search for lower states, in our DFT code (168 atoms): 43 s on one H200.", "HSE06 relaxation and single point, in our DFT code (168 atoms): 26 s on one H200.", "single points in r²SCAN, HSE06, DD-PBE0, HISS, with the search for lower states, in our DFT code (168 atoms): 132 s on one H200.", "single points in HSE06, with the search for lower states, in our DFT code (168 atoms): 40 s on one H200."]}